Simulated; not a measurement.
{"formula": "MgCO3", "space_group": "Pnma", "property": "electric field gradients and quadrupole couplings", "method": {"name": "r²SCAN", "program": "dft", "known_error": "In our tests on 74 crystals, 83 quadrupole couplings of various elements lay typically 10% from the measured ones, and within 25% four times in five, though small ones can be far off."}, "notes": ["The gradients are for atoms at rest. Vzz is the tensor's principal value of largest size. A coupling is the size of eQVzz/h, for the isotope's tabulated quadrupole moment Q (Stone, IAEA, INDC(NDS)-0833, 2021). A site's number counts its element's sites in the structure's order.", "The remaining notes are on the crystal's structure and ground state.", "The gap in r²SCAN is typically 20 to 30% too narrow, by our tests."], "caution": "Some of these results are doubtful; see the notes after them.", "structure": {"cell": {"a": 5.844, "b": 7.561, "c": 4.339}, "sites": [["Mg", "4a", 0, 0, 0], ["C", "4c", 0.1344, 0.25, 0.4964], ["O", "4c", 0.0481, 0.25, 0.2262], ["O", "8d", 0.1829, 0.1031, 0.6317]], "relaxed_in": "r²SCAN", "starting_structure": "a calculated one from the Alexandria database"}, "values": {"sites": {"Mg": {"Vzz_1e21_V_per_m2": -0.68, "asymmetry": 0.85, "Vzz_axis": "at 28° to its shortest bond (to O)", "isotope": "25Mg", "quadrupole_coupling_size_MHz": 3.26, "highest_NQR_line_MHz": 0.884}, "C": {"Vzz_1e21_V_per_m2": 3.44, "asymmetry": 0.03}, "O1": {"Vzz_1e21_V_per_m2": 11.6, "asymmetry": 0.71, "isotope": "17O", "quadrupole_coupling_size_MHz": 7.19, "highest_NQR_line_MHz": 1.99}, "O2": {"Vzz_1e21_V_per_m2": -14.2, "asymmetry": 0.83, "isotope": "17O", "quadrupole_coupling_size_MHz": 8.82, "highest_NQR_line_MHz": 2.4}}}, "ground_state": {"method": "r²SCAN", "program": "dft", "energy_above_hull_meV_per_atom": 41, "magnetic_order": "none"}, "notes_on_the_results": {"notes": ["Where the asymmetry is near 1, Vzz's sign and axis say little.", "The remaining notes are on the crystal's structure and ground state.", "The crystal lies 41 meV per atom above another structure of this formula, a measured one (COD 9000971) in space group R-3c."]}, "run_times": {"this_property": ["r²SCAN single point with electric field gradients (20 atoms, 200 k-points): 13 s on 4 vCPUs (AMD EPYC)."]}}